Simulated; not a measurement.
{"formula": "La4Ru2Pd", "space_group": "Fdd2", "property": "plasma frequency and Fermi velocity", "method": {"name": "r²SCAN", "program": "The DFT code and BoltzTraP2 26.3.1", "known_error": "In our tests on 28 metals, its plasma frequencies missed the measured ones by 13% in the median and were mostly too high, most of all in the magnets Fe and FeSn, at 1.7 and 2.6 times the measured."}, "notes": ["BoltzTraP2 interpolated the bands from 1208 irreducible k-points. The sums over the Fermi surface are at 300 K, without spin–orbit coupling. The plasma frequency is Drude's, unscreened. All electrons are taken to have one mean free path λ, which isn't calculated. Correlations that make electrons heavier are left out."], "structure": {"cell": {"a": 12.971, "b": 13.01, "c": 8.799}, "sites": [["La", "16b", 0.0747, 0.1175, 0], ["La", "16b", 0.12, 0.1901, 0.5902], ["Ru", "16b", 0.0639, 0.2121, 0.3205], ["Pd", "8a", 0, 0, 0.6536]], "relaxed_in": "r²SCAN", "starting_structure": "a calculated one from the Alexandria database"}, "values": {"plasma_frequency_eV": 1.46, "rms_fermi_velocity_1e5_m_per_s": 1.93, "resistivity_times_mean_free_path_1e-16_ohm_m2": 47.9, "lowest_plasma_frequency_eV": 1.45, "highest_plasma_frequency_eV": 1.46, "resistivity_times_mean_free_path_along_best_axis_1e-16_ohm_m2": 46.7, "resistivity_times_mean_free_path_along_worst_axis_1e-16_ohm_m2": 50.0}, "ground_state": {"method": "r²SCAN", "program": "dft", "energy_above_hull_meV_per_atom": 32, "magnetic_order": "none"}, "notes_on_the_results": {"notes": ["The plasma frequency is 1.46 eV along b, 1.46 along a and 1.45 along c, with a root mean square of 1.46. On their own k-mesh, these sums have 0.58 states per eV and atom at the Fermi level.", "The resistivity times λ is 46.7 × 10⁻¹⁶ Ω m² along a, 47.1 along b and 50.0 along c, with a harmonic mean of 47.9.", "The remaining notes are on the crystal's structure and ground state.", "The crystal's relaxation began in space group Cc with 14 atoms in the primitive cell, and ended within 0.03 Å of the higher symmetry of space group Fdd2."]}, "run_times": {"this_property": ["r²SCAN single point with band energies, 8 runs (14 atoms, 108 k-points): from 29 s (bands at 63 k-points) to 2.0 min (bands at 604 k-points) on 16 vCPUs (AMD EPYC), summing to 12 min.", "BoltzTraP2, band interpolation and Boltzmann transport, 4 runs (14 atoms, 6 bands): from 3 s (63 irreducible k-points) to 12 s (1,208 irreducible k-points) on 4 vCPUs (AMD EPYC), summing to 23 s.", "Together these used 3.3 vCPU-hours."]}}